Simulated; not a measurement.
{"molecule": "InMe2(SH)", "what": "The cross section and rate for the ionisation of dimethyl(sulfanyl)indium by electrons, with its polarisability, in the gas", "formula": "C2H7InS", "ligands": {"Me": "methyl", "SH": "sulfanyl"}, "about": "Each species is calculated as one molecule in vacuum, in its lowest form found. Molecules are chosen to fill series, and some have never been made.", "series": ["The ions of MMe2(SH), in the gas", "The ions of InMe2X, in the gas", "The ions of InMeₙ(SH), in the gas", "The ions of InMe₃₋ₙ(SH)ₙ, in the gas"], "method": {"structure": "The lowest form found of the neutral, a singlet, from starts that the learned potential OrbMol-v2 proposed. It was relaxed in ωB97X-D3(BJ), in PySCF.", "cross_section": "The binary-encounter-Bethe (BEB) model of Kim and Rudd (Phys. Rev. A 50, 3954), a formula with no fitted constant, on the binding and kinetic energies of Hartree–Fock orbitals from PySCF 2.15.1. Those are in def2-TZVP. The level with the largest share (96%) of the orbital that ωB97X-D3(BJ)'s ion lacks is moved to ωB97M-V's vertical ionisation energy, as is any that lies above that, and the others keep Hartree–Fock's energies, which are often too deep. The rates depend strongly on those levels, so they're rougher than the peak. It's the total over all the ions that a collision gives, but leaves out excitation followed by autoionisation. Orbitals of like energies are listed together. Atoms beyond Ne have that basis uncontracted, and SBKJC core potentials, after Huo and Kim (Chem. Phys. Lett. 319, 576). Ionisation from those cores is left out.", "on_G₀W₀'s_levels": "The same sum, on ωB97X-D3(BJ)'s orbitals in that basis, with their binding energies from PySCF's G₀W₀ (density-fitted, by analytic continuation), and with no level moved. Each estimates a band of the photoelectron spectrum, without spin–orbit coupling, though beyond about 20 eV a real band often breaks up into satellites. Levels that DFT puts deeper than 40 eV only keep DFT's energies, and are marked so. A level's make-up is Löwdin's, in the free atoms' orbitals.", "dipole_and_polarisability": "ωB97M-V without its VV10 term, in PySCF, with all electrons in x2c-TZVPPall and diffuse functions. The polarisability is the electronic part alone, from the dipole in small static fields."}, "checks_against_measurements": ["On 13 measured peak cross sections of main-group molecules (etchants, CO2 and halides of Si, Ga, Ge and Sn), BEB on Hartree–Fock's levels is off by a mean of 1.54 Å² (20.6%), and it misses the limits that were set beforehand (20% in values, 50% in their differences, and 85% of those with the right sign). Its mean signed error is -9.8%, and its largest is 3.71 Å². Its differences between related molecules are 38% off, and 10 of the 11 that are clearly not zero have the right sign. On those 13, BEB on G₀W₀'s levels is off by 22.7%, and misses the limits too. On 7 more (alcohols, oxides of nitrogen and C2H2), which are too few to judge, the two are off by 12.5% and 20.6%, or 16.1% and 19.5% with a rough value for SiMe4.", "The rates, and the cross sections away from the peak, aren't checked.", "On 240 measured photoelectron bands up to 20 eV, of 50 small closed-shell molecules with no metal (matched in order), G₀W₀ is off by a mean of 0.24 eV (1.6%) and at most 1.0 eV, which passes the limit of 3% that was set beforehand. On 58 measured first bands of closed shells, many with heavy atoms, G₀W₀ is off by a mean of 0.15 eV (1.3%) and at most 0.5 eV, which passes the limit of 3% that was set beforehand. Radicals' aren't checked.", "On 16 measured polarisabilities (of hydrides, halides, three metallocenes and OsO4), ωB97M-V is off by a mean of 0.31 Å³ (3.6%), which passes the limit of 6% that was set beforehand, as do its trends. It had no case like this one, so this counts as unchecked."], "vertical_ionisation_energy_eV": {"ωB97M-V": 9.24, "PBE0-D3(BJ)": 9.12, "r²SCAN-D4": 8.98, "B2GP-PLYP-D3(BJ)": 9.17, "CCSD(T)": 9.28}, "Hartree–Fock_orbitals_[binding_eV,kinetic_eV,electrons]": [[9.7, 17.6, 2, "moved to the ionisation energy"], [10.1, 26.0, 2], [10.3, 29.7, 2], [13.3, 21.3, 2], [14.5, 21.0, 2], [15.0, 25.6, 8], [24.6, 34.2, 2], [24.8, 40.3, 2], [25.2, 30.0, 2], [28.0, 118.0, 8], [28.1, 108.6, 2], [97.3, 89.6, 6], [144.5, 59.7, 2], [305.1, 435.9, 4]], "BEB_cross_section_Å²": {"10 eV": 0.166, "12 eV": 1.11, "15 eV": 2.63, "20 eV": 5.98, "30 eV": 10.2, "50 eV": 13.5, "70 eV": 14.1, "100 eV": 13.5, "200 eV": 10.7, "500 eV": 6.29, "1000 eV": 3.84}, "its_peak": {"eV": 70, "Å²": 14.1}, "BEB_rate_coefficient_for_Maxwellian_electrons_m³_per_s": {"kT = 2 eV": {"value": 5.2e-16, "with_the_methods'_highest_and_lowest_ionisation_energies": [5.1e-16, 5.7e-16]}, "kT = 3 eV": {"value": 3.8e-15, "with_the_methods'_highest_and_lowest_ionisation_energies": [3.7e-15, 4e-15]}, "kT = 5 eV": {"value": 2.2e-14, "with_the_methods'_highest_and_lowest_ionisation_energies": [2.2e-14, 2.3e-14]}, "kT = 10 eV": {"value": 1.1e-13, "with_the_methods'_highest_and_lowest_ionisation_energies": [1.1e-13, 1.1e-13]}}, "on_G₀W₀'s_levels": {"G₀W₀_levels_[binding_eV,kinetic_eV,electrons,make-up]": [[9.4, 18.1, 2, "93% S 3p"], [9.7, 27.2, 2, "52% S 3p, 33% C 2p"], [9.9, 30.7, 2, "64% C 2p"], [12.8, 21.2, 2, "40% S 3p, 20% C 2p"], [14.1, 22.8, 2, "33% C 2p, 26% H 1s"], [14.1, 26.0, 8, "55% C 2p, 35% H 1s"], [21.7, 44.6, 4, "38% C 2s, 33% H 1s"], [21.8, 33.1, 2, "42% S 3s, 21% H 1s"], [24.3, 120.9, 4, "100% In 4d"], [24.4, 104.9, 6, "85% In 4d"], [85.1, 89.9, 6, "100% In 4p", "DFT's"], [128.2, 60.5, 2, "99% In 4s", "DFT's"], [279.2, 435.5, 4, "99% C 1s", "DFT's"]], "BEB_cross_section_Å²": {"10 eV": 0.195, "12 eV": 1.23, "15 eV": 3.11, "20 eV": 6.69, "30 eV": 11.4, "50 eV": 14.9, "70 eV": 15.4, "100 eV": 14.8, "200 eV": 11.6, "500 eV": 6.84, "1000 eV": 4.17}, "its_peak": {"eV": 68, "Å²": 15.4}, "BEB_rate_coefficient_for_Maxwellian_electrons_m³_per_s": {"kT = 2 eV": 5.9e-16, "kT = 3 eV": 4.3e-15, "kT = 5 eV": 2.5e-14, "kT = 10 eV": 1.2e-13}, "agreement": "Its first level, at 9.36 eV, is 1% above ωB97M-V's vertical ionisation energy without its spin–orbit shift. Its peak is 10% above that on Hartree–Fock's levels, and its rate at kT = 3 eV is 13% above theirs."}, "in_ωB97M-V": {"dipole_moment_D": 2.44, "mean_polarisability_Å³": 13.0}, "atoms_in_ωB97X-D3(BJ)_Å": "In 0.000 0.000 0.000; C 0.368 -0.654 -2.003; H -0.331 -1.431 -2.314; H 1.385 -1.047 -2.075; H 0.286 0.193 -2.687; C -1.337 -0.702 1.512; H -1.985 0.115 1.835; H -1.957 -1.527 1.160; H -0.764 -1.037 2.379; S 1.329 1.860 0.704; H 1.986 1.978 -0.457", "run_times": ["ωB97X-D3(BJ) relaxations of a neutral species, with its vibrations, and its single points in four functionals and with spin–orbit coupling, and its ions at that structure, its Hartree–Fock orbitals and its dipole in small fields, in PySCF (11 atoms): 637 s on 4 vCPUs (AMD EPYC).", "ωB97X-D3(BJ) single points of a neutral and its cation, with the neutral's Hartree–Fock orbitals and G0W0 levels, in PySCF (11 atoms): 75 s on 4 vCPUs (Intel Xeon)."]}